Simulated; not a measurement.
{"film": "amorphous Ga–Zn oxide (Ga:Zn = 1:5)", "defect": "an oxygen vacancy", "method": "Plane-wave PAW DFT in VASP 6.6.1, with the potentials In_d, Ga_d_GW, Zn, O and H, at 450 eV, in a periodic amorphous cell of about 72 metal atoms, made self-consistent at the one k-point (¼, ¼, ¼). Each run begins with a rough one in PBEsol, which in a charged cell gives a BRMIX warning, as it starts from neutral atoms. Every run is a single point at a structure that r²SCAN relaxed in our DFT code, in a cell that a learned potential had quenched. A defect's structure is a minimum from a search about one site. It needn't be the lowest there, nor its charge the stable one. The cell has one defect for about 100 O, and a uniform background cancels any charge. Its O are matched to the perfect film's by the least movement, which also names any vacant site, and a distance from the defect is from the nearest of that site and its H. r²SCAN and LAK are meta-GGAs, and HSE06 is a screened hybrid. A shift is a core electron's binding energy, as XPS sees it, less its element's mean in the perfect cell. An initial-state shift has no hole, and is that of the depth of r²SCAN's 1s level, for the metals too. A shift with the hole comes from the cost in total energy of taking an electron from one atom's O 1s, In 3d, Ga 2p or Zn 2p shell and out of the cell, while the valence electrons relax, without spin, and the atoms and the other core electrons are held. That cost less the 1s level's depth is set against its mean over eight O, or two atoms of that metal, drawn at random from the perfect cell, and the difference is added to the initial-state shift. A defect's cell is aligned with the perfect one on the levels of the half of the atoms that lie furthest from the defect. The atoms described are any hydroxyl's O, the nearest metal to any H on metal and, where electrons are trapped, the nearby metal or pair of metals whose spheres gain most s electrons in r²SCAN. Beside an H, those must also match the metals that hold the electrons in our DFT code. If that leaves no O or no metal, the most changed one is added, which is that within 4 Å whose 1s level the defect moves most, up or down. In, Ga and Zn count as bonded to O within 2.65, 2.35 and 2.5 Å, and to H within 2.45, 2.2 and 2.25, and H to O within 1.3.", "film's_making": "The film is modelled by 7 cubic, periodic and stoichiometric cells of 150 atoms, with no surface and no hydrogen of their own. A learned potential cooled each from a melt, at 30 K/ps from 1,900 to 700 K, at no pressure. Most compositions were cooled more slowly, but those like this one then tend to crystallise. 1 more of this film's cells was dropped for beginning to crystallise. r²SCAN relaxed the cells to zero pressure, though a cube keeps a shear stress of about 1 GPa, and aged them: it put a vacancy (neutral, and +2) or a proton at each O, or a hydride beside each metal atom, relaxed, undid that and relaxed again, and kept any form that was over 0.04 eV lower with no O–O or metal–metal bond. A wider search can still find lower ones. A sputtered or ALD film isn't made so, and its structure may differ.", "known_errors": "An initial-state shift can have the wrong sign beside a defect: in our first 450 or so defects, r²SCAN's hole added 0.4 to 1.0 eV at a hydroxyl, and took 0.3 to 1.0 eV from a metal with trapped electrons, 0.2 ± 0.1 from a hydride's metal and 0.1 ± 0.2 from an O beside a vacancy. Beside a charged defect that was alone, with no free carriers, the shifts would be roughly 0.2 eV higher for each positive charge and lower for each negative one, which can be 100% of them, and that isn't added. The few drawn atoms leave the zero of the shifts with a hole unsure by about 0.04 eV, or 8% of a shift of 0.5 eV. In five defects' cells, a cutoff of 600 eV or four k-points moved r²SCAN's shifts by at most 0.01 eV, or 2% of their mean size. Between gases, such shifts were within about 5% of those of PySCF with all electrons, though each metal had only two or three gases. No larger cell was tried, and no second code has repeated a film.", "lab_check": "Against hydroxyls' measured O 1s shifts in eight crystalline hydroxides and oxyhydroxides, r²SCAN's were 14% (0.16 eV) off on average, mostly too small, which passes our bar of 25%. LAK's and HSE06's were 12% off. In amorphous InGaZnO₄, ZnGa₂O₄ and ZnAl₂O₄, seven separations of O 1s from a metal's line, less the same in that metal's own oxide, were 92% (0.23 eV) off in r²SCAN, which misses that bar, though the sources themselves scatter by 0.1 to 0.3 eV. The shifts of metal–metal bonds in GaSe and InSe had the right sign and were 33% too small, but are too few for a test. No shift at a vacancy or a hydride was checked.", "series": "XPS shifts: oxygen vacancies in amorphous Ga–Zn oxide (Ga:Zn = 1:5)", "cell": {"name": "cell 4, site 143", "atoms_with_no_defect": "Ga12 Zn60 O78", "side_Å": 12.46, "film's_density_g/cm³": 5.27}, "charge": "0", "metals_about_the_vacant_site_in_the_perfect_film": "Zn4", "atoms_within_4_Å_of_the_defect_or_described_below,_by_their_numbers_in_this_cell,_xyz_in_Å": "the vacant site: 0.00 0.00 0.00; Zn 62: 1.18 -0.39 0.85; Zn 33: -1.39 -0.60 0.31; Zn 53: 0.11 -0.87 -1.65; Zn 45: 0.35 2.29 0.73; O 148: -0.50 2.50 -0.98; O 105: 1.26 1.12 2.31; O 129: -2.85 0.65 0.33; O 134: 2.98 0.11 0.10; O 112: 0.28 0.36 -3.21; O 137: 1.87 -1.59 -2.11; O 144: -2.29 -2.34 0.38; O 99: 1.76 -1.68 2.24; Zn 44: 0.58 2.17 -2.50; O 133: -1.50 -1.59 -2.74; O 138: 2.16 3.02 0.39; O 142: -0.98 2.96 2.06; Zn 27: 3.26 1.94 -0.82; Zn 66: 3.46 -1.38 -1.08; Zn 40: -3.23 1.72 -1.36; Zn 64: -2.80 2.41 1.48", "atoms": [{"line": "O 1s of atom 105", "is": "the most changed O within 4 Å", "neighbours_(and_how_many_O_each_metal_has)": "Zn at 1.98 Å (4 O), Zn at 2.02 Å (4 O), Zn at 2.10 Å (3 O), Zn at 2.16 Å (4 O), Zn at 2.30 Å (4 O)", "from_the_defect_Å": 2.86, "in_the_perfect_film": "Zn at 1.94 Å (4 O), Zn at 1.97 Å (4 O), Zn at 2.03 Å (4 O), Zn at 2.07 Å (5 O)", "moved_from_there_Å": 0.45, "initial-state_shift_in_r²SCAN_eV": 0.09, "of_which_the_change_from_the_perfect_film_eV": 0.4, "shift_with_the_hole_eV": {"r²SCAN": -0.23, "LAK": -0.26, "HSE06": -0.24}}, {"line": "Zn 2p of atom 53", "is": "a metal with a share of the trapped electrons", "neighbours": "O at 1.96, 1.99 and 2.08 Å; nearest metal Zn at 2.48 Å", "from_the_defect_Å": 1.87, "in_the_perfect_film": "O at 1.95, 1.96, 1.99 and 2.02 Å; nearest metal Zn at 2.75 Å", "moved_from_there_Å": 0.2, "s_electrons_gained_in_r²SCAN": 0.05, "initial-state_shift_in_r²SCAN_eV": 0.92, "of_which_the_change_from_the_perfect_film_eV": 0.63, "shift_with_the_hole_eV": {"r²SCAN": 0.37, "LAK": 0.33, "HSE06": 0.34}}, {"line": "Zn 2p of atom 33", "is": "a metal with a share of the trapped electrons", "neighbours": "O at 1.92 and 1.95 Å; nearest metal Zn at 2.48 Å", "from_the_defect_Å": 1.55, "in_the_perfect_film": "O at 1.87, 1.88 and 1.89 Å; nearest metal Zn at 2.88 Å", "moved_from_there_Å": 0.37, "s_electrons_gained_in_r²SCAN": 0.05, "initial-state_shift_in_r²SCAN_eV": 1.24, "of_which_the_change_from_the_perfect_film_eV": 0.58, "shift_with_the_hole_eV": {"r²SCAN": 0.62, "LAK": 0.56, "HSE06": 0.63}}], "other_atoms_within_4_Å": {"columns": "the atom (and its neighbours), its distance from the defect in Å, its initial-state shift in r²SCAN, and the change in that from the perfect film, in eV", "rows": ["Zn 62 (3 O, was 4 O) 1.51 0.90 1.11", "Zn 45 (4 O) 2.43 0.32 0.34", "O 148 (GaZn2) 2.73 -0.18 0.15", "O 129 (Zn4) 2.94 0.14 -0.01", "O 134 (Zn4) 2.98 -0.15 0.11", "O 112 (Zn4) 3.24 -0.53 -0.09", "O 137 (Zn4) 3.24 0.20 -0.05", "O 144 (Zn4) 3.30 0.00 -0.29", "O 99 (Zn4) 3.31 0.10 0.15", "Zn 44 (4 O) 3.36 -0.44 -0.11", "O 133 (Zn4) 3.51 0.35 -0.21", "O 138 (Zn4) 3.74 -0.04 -0.05", "O 142 (Zn4) 3.74 0.14 -0.12", "Zn 27 (4 O) 3.88 -0.64 -0.03", "Zn 66 (4 O) 3.88 -0.24 0.05", "Zn 40 (4 O) 3.90 0.06 0.02", "Zn 64 (4 O) 3.98 0.23 -0.06"]}, "initial-state_shifts_in_r²SCAN_of_the_cell's_77_O": {"mean_change_from_the_perfect_film_of_the_11_within_4_Å_eV": 0.0, "greatest_eV": {"here": 0.94, "at_the_same_sites_in_the_perfect_film": 0.91}, "number_over_+0.8_eV": {"here": 1, "at_the_same_sites_in_the_perfect_film": 1}}, "mean_seconds_for_one_hole_on_16_vCPUs,_with_the_last_two_starting_from_r²SCAN's_orbitals": {"the start in PBEsol": 298, "r²SCAN": 309, "LAK": 348, "HSE06": 2136}, "run_times": ["r²SCAN ground state, with core levels and field gradients, in VASP, 2 runs (149 to 150 atoms): 283 to 489 s each on 16 vCPUs (AMD EPYC).", "single points with a core hole in r²SCAN, then LAK, then HSE06, in VASP, 3 runs (149 atoms): 2,562 to 4,005 s each on 16 vCPUs (AMD EPYC).", "LAK ground state, with core levels and field gradients, in VASP (149 atoms): 434 s on 16 vCPUs (Intel Xeon).", "HSE06 ground state, with core levels and field gradients, in VASP (149 atoms): 2,489 s on 16 vCPUs (AMD EPYC)."]}